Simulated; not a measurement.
{"formula": "Pd3Au2In3", "space_group": "P6_3/mcm", "property": "relaxed structure and formation energy", "method": {"name": "r²SCAN", "program": "dft", "known_error": "On alloys and other crystals with few anions or none in our tests, it missed measured formation enthalpies by 0.05 eV per atom and volumes by 1.5% on average. Its competing phases and elements may have used any of our builds. Put on one zero, their energies agreed within 0.13 meV per atom in nine of ten, but about one magnetic run in fifty ended in another state."}, "notes": ["A learned potential took the relaxation's first steps, and DFT finished it. No distortion of lower symmetry was looked for, except any that an order of spins or orbitals brings, so the crystal may be unstable against one.", "The values with spin–orbit coupling rest on a further run, with no atom moved. All the others leave it out.", "The hull is built from a list of measured and predicted phases of these elements, in the same method. Most of those were relaxed by a learned potential and then loosely by DFT, which in a few left the potential's cell as it was.", "In our tests the cohesive energies of 22 transition metals missed by 0.4 eV per atom on average, and a compound carries its elements' errors in proportion.", "The states at the Fermi level are averaged over about 0.1 eV.", "The formation energy is relative to fcc Pd (ferromagnetic in r²SCAN, unlike the real metal; the moments lower that metal by about 10 meV per Pd atom), fcc Au and tetragonal In.", "Our list of phases has no other structure of this formula, so none was compared."], "structure": {"cell": {"a": 7.98, "c": 5.443}, "sites": [["Pd", "6g", 0.3729, 0, 0.25], ["Au", "4d", "1/3", "2/3", 0], ["In", "6g", 0.7272, 0, 0.25]], "relaxed_in": "r²SCAN", "before_relaxation": {"source": "a calculated one from the Alexandria database", "space_group": "P6_3/mcm", "cell": {"a": 8.065, "c": 5.466}, "sites": [["Pd", "6g", 0.3773, 0, 0.25], ["Au", "4d", "1/3", "2/3", 0], ["In", "6g", 0.7344, 0, 0.25]]}}, "values": {"formation_energy_eV_per_atom": -0.367, "energy_above_hull_meV_per_atom": 86, "cohesive_energy_eV_per_atom": 3.66, "band_gap_eV": 0.0, "states_at_fermi_level_per_eV_per_atom": 0.41, "unenhanced_sommerfeld_coefficient_mJ_per_K2_per_mol_of_atoms": 0.96, "density_g_per_cm3": 11.7, "volume_Å3_per_atom": 18.76, "magnetic_order": "none", "formation_energy_with_spin_orbit_eV_per_atom": -0.368, "band_gap_with_spin_orbit_eV": 0.0, "states_at_fermi_level_with_spin_orbit_per_eV_per_atom": 0.41, "dimensions_of_bonding": 3, "is_polar": false, "nearest_neighbours_Å": {"Pd–In": 2.67, "Au–Au": 2.72}, "neighbours": {"Pd": "5 In (2 at 2.67, 1 at 2.83 and 2 at 2.84 Å) and 4 Au at 2.86 Å", "Au": "2 Au at 2.72 Å, 6 Pd at 2.86 Å and 6 In at 3.23 Å", "In": "5 Pd (2 at 2.67, 1 at 2.83 and 2 at 2.84 Å) and 4 Au at 3.23 Å"}, "shortest_distances_of_other_pairs_Å": {"Pd–Pd": 3.39, "In–In": 3.48}, "lowest_mixture_of_other_formulas": [{"formula": "Pd2AuIn", "space_group": "P4/mmm", "share_of_atoms": 0.583, "formation_energy_eV_per_atom": -0.478, "structure_is_from": "OQMD"}, {"formula": "AuIn", "space_group": "Cmcm", "share_of_atoms": 0.208, "formation_energy_eV_per_atom": -0.28, "structure_is_from": "our own calculations"}, {"formula": "Pd2In3", "space_group": "P-3m1", "share_of_atoms": 0.208, "formation_energy_eV_per_atom": -0.556, "structure_is_from": "the Materials Project"}], "energy_above_that_mixture_meV_per_atom": 86}, "notes_on_the_results": {"notes": ["No lower state came from starting with parallel spins."]}, "run_times": {"relaxation_and_ground_state": ["The learned potential PET-MAD, first guess at the structure, which DFT may not use (16 atoms): 13 s on 4 vCPUs (AMD EPYC).", "r²SCAN single point, 5 runs (16 atoms): from 18 s (175 k-points, light settings) to 47 s (175 k-points, spin-polarised, light settings) on 4 vCPUs (Intel Xeon), summing to 3.1 min.", "r²SCAN relaxation, 2 runs (16 atoms): 18 s (175 k-points, 6 steps) and 27 s (441 k-points, 5 steps) on 16 vCPUs (Intel Xeon).", "r²SCAN single point with band energies (16 atoms, 175 k-points, bands at 96 k-points): 23 s on 16 vCPUs (Intel Xeon).", "r²SCAN single point with density of states (16 atoms, 96 k-points, 768-point k-mesh for the density of states): 13 s on 16 vCPUs (Intel Xeon).", "r²SCAN+SOC single point with density of states (16 atoms, 96 k-points, 768-point k-mesh for the density of states): 24 s on 16 vCPUs (AMD EPYC).", "Together these used 41 vCPU-minutes."]}}